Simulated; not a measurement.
{"formula": "DyRu2SiC", "space_group": "Cmcm", "property": "orbital make-up of the electronic states", "method": {"name": "r²SCAN, with Löwdin's projections of the states", "program": "our DFT code", "known_error": "In our tests on 61 crystals, our DFT code and VASP agreed within 0.05 eV on a centre and 1 point on a share nine times in ten, but another choice of orbitals often changes a share by 10 to 60% of itself, and typically moves a centre by 0.1 eV, or by 0.3 for an early metal's d and 0.7 for a metal's p."}, "notes": ["Our DFT code projects the states on free atoms' orbitals, made orthogonal by Löwdin's method, and our own script averages over energy, so counts and shares are approximate.", "A shell's centre is the mean energy of the middle 80% of its filled states, over all its element's atoms, and its marks are the means around their 10% and 90% points. Its count includes its share of the bonds, so a formally empty shell has one too.", "Energies are from the Fermi level, and states are counted down to −12 eV, or −17 for Dy 5d, Si 3p and C 2p. A shell may have gaps between its marks, so its centre is a mean and needn't be a level. Weight in a distant band can pull a mark far out, and the centre too.", "Densities of states are of both spins, and are converged to about 5%, except beside narrow peaks and in dips. Those at the Fermi level are averaged over about 0.1 eV, so beside a steep edge they take in its tail.", "The rest of the states lies in shells that aren't named, such as most elements' outer s, or in no orbital, as between the atoms. Most metals' empty p shells aren't projected on, so their neighbours' counts and shares take in part of that weight.", "The d shell of Dy is wide enough to take in part of the neighbours' states, so its weight in the filled states and at the Fermi level can be too high.", "The remaining notes are on the crystal's structure and ground state.", "Dy is calculated as trivalent, with its 4f electrons held in the core, so their moment and levels are left out. Its PAW file is pslibrary's, regenerated with an added f projector that was set by agreement with VASP."], "values": {"filled_shells": {"Dy 5d": {"electrons_per_atom": 2.1, "centre_eV": null, "lower_mark_eV": null, "upper_mark_eV": -0.4}, "Ru 4d": {"electrons_per_atom": 7.3, "centre_eV": -3.05, "lower_mark_eV": -5.9, "upper_mark_eV": -0.6}, "Si 3p": {"electrons_per_atom": 2.8, "centre_eV": -3.74, "lower_mark_eV": -5.6, "upper_mark_eV": -1.1}, "C 2p": {"electrons_per_atom": 3.0, "centre_eV": -4.4, "lower_mark_eV": -5.7, "upper_mark_eV": -1.8}}, "states_at_the_fermi_level_per_eV_per_atom": 0.45, "mean_states_per_eV_per_atom_in_ranges_from_the_fermi_level": {"−1.5 to 0 eV": 0.67, "−0.3 to 0 eV": 0.55, "0 to 0.3 eV": 0.44, "0 to 1.5 eV": 0.33}, "shares_at_the_fermi_level_percent": {"Ru 4d": 61, "Dy 5d": 18, "Si 3p": 7, "C 2p": 6, "the rest": 8}, "states_at_the_fermi_level_per_eV_per_atom_of_its_element": {"Dy 5d": 0.4, "Ru 4d": 0.68, "Si 3p": 0.17, "C 2p": 0.14}}, "structure": {"cell": {"a": 3.794, "b": 11.046, "c": 7.105}, "sites": [["Dy", "4c", 0, 0.452, 0.25], ["Ru", "8f", 0, 0.164, 0.0568], ["Si", "4c", 0, 0.7306, 0.25], ["C", "4a", 0, 0, 0]], "relaxed_in": "r²SCAN", "starting_structure": "a calculated one from the Materials Project"}, "ground_state": {"method": "r²SCAN", "program": "our DFT code", "energy_above_hull_meV_per_atom": 0, "magnetic_order_without_4f_moments": "none"}, "notes_on_the_results": {"notes": ["Part of Dy 5d lies far down, among the s bands, which pull its lower mark down to −9.1 eV, and can pull its centre too, which comes out at −3.14 eV, so neither is given as a value.", "Within 1.5 eV of the Fermi level the density of states, per eV and atom and averaged over about 0.1 eV, is highest (1.04) at −0.40 eV. It stays above half of that from −0.68 to −0.12 eV. Within 1.5 eV of the Fermi level it is lowest (0.24) at +0.90 eV."]}, "run_times": {"this_property": ["Our DFT code, r²SCAN single point with density of states (10 atoms, 500 k-points, 3,240-point k-mesh for the density of states): 33 s on 16 vCPUs (AMD EPYC)."]}}